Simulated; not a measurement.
{"formula": "InAlO3", "space_group": "P6_3/mmc", "property": "point defect", "of": {"defect": "F on O's site", "site": ["O", "4f", "1/3", "2/3", 0.0917]}, "method": {"name": "r²SCAN supercell at one k-point, searched from several starting structures in PBEsol, corrected for its size, and set against HSE06's band edges", "program": "VASP 6.6.1, with our DFT code for the band edges and the permittivity, and pydefect 0.10.1 for the correction", "known_error": "Twenty donors' levels were 0.15 eV from measured ones on average, but the seven deeper than 0.1 eV were 0.4 off and the worst 1.4; formation energies were 0.5 eV off for Schottky and Frenkel pairs, nearly all in halides, and a like calculation of neutral oxygen vacancies was 0.8 eV off."}, "notes": ["Charges from +1 to −1 were calculated, in a supercell of 90 atoms whose images lie 9.8 Å apart. There, at one mean-value k-point, away from Γ, VASP relaxed twelve defect structures with PBEsol, and then, with r²SCAN, the best at each charge that the defect held. A relaxation stops, often at its first step in the second functional, once it is predicted to gain under 4 meV more in the first or 8 meV in the second, and that gain is counted. One that runs out of steps may have up to 50 meV left. The size correction (after Kumagai and Oba) uses a static permittivity of 8.9 to 11.7 by axis. Of two sites it is on the one that is lowest at a charge of +1, by 0.25 eV in PBEsol. Its other charges were started only there, and on another site its levels may differ.", "The remaining notes are on the crystal's structure and ground state.", "The gap in r²SCAN is typically 20 to 30% too narrow, by our tests."], "caution": "Some of these results are doubtful; see the notes after them.", "structure": {"cell": {"a": 3.251, "c": 11.871}, "sites": [["In", "2a", 0, 0, 0], ["Al", "2c", "1/3", "2/3", 0.25], ["O", "2b", 0, 0, 0.25], ["O", "4f", "1/3", "2/3", 0.0917]], "relaxed_in": "r²SCAN", "starting_structure": "a calculated one from the Materials Project"}, "values": {"host_band_gap_eV": 4.05, "stable_charges": [1, 0], "transition_levels": [{"charges": "+1/0", "above_valence_band_eV": 4.01, "below_conduction_band_eV": 0.04, "kind": "shallow donor"}], "formation_energy_with_fermi_level_at_valence_band_top_eV": {"+1": -2.43, "0": 1.58}, "formation_energy_with_fermi_level_in_mid_gap_eV": -0.4, "growth_for_these_energies": {"favours_the_defect": "most", "chemical_potentials_from_elements_at_0_K_eV": {"F": -3.94, "O": -3.07}, "in_equilibrium_with": ["the phases into which the crystal would decompose, in its place", "solid Al₂O₃ from the Materials Project", "solid In₂O₃ from the Materials Project", "solid AlF₃ from the Materials Project", "solid InO from Alexandria"]}}, "ground_state": {"method": "r²SCAN", "program": "our DFT code", "energy_above_hull_meV_per_atom": 32, "magnetic_order": "none"}, "notes_on_the_results": {"notes": ["Aligned by the mean electrostatic potential, HSE06's valence-band top lies 0.84 eV below r²SCAN's, and its conduction-band bottom 0.17 eV above r²SCAN's, whose gap is 3.05 eV with the supercell's settings. Unless it is said below, a deep level stays put while those edges move, so its depth changes by that edge's shift.", "The level (+1/0) is shallow: no deeper state of its electron was found by a search that began in PBEsol, and a hydrogen-like model with a calculated band mass of 0.3 free-electron masses binds it by roughly 0.042 eV.", "At a charge of +1, it has 1 Al at 2.01 Å and 3 In at 2.30 Å, where O had 1 Al at 1.88 Å and 3 In at 2.17 Å.", "These energies put the crystal 32 meV per atom above its competing phases of other formulas, so it is taken as level with them, which narrows the chemical potentials' range or fixes them.", "At a charge of −1 the extra electrons spread widely from each of the search's usual starting structures that settled in PBEsol, whose conduction band lies too low. So four distorted starting structures were relaxed again at a k-point where that band lies 1.21 eV higher. The lowest structure that kept those electrons localised was relaxed in r²SCAN at the usual k-point, and kept them there too.", "With the Fermi level at the valence-band top, the formation energy is 6.83 eV at a charge of −1. By these runs that charge is never stable, and in a larger cell the defect may not keep it.", "F₂ and O₂ are taken as no richer than at 1000 K and 1 bar, and all else is at 0 K. With the Fermi level less than 2.43 eV above the valence-band top its energy is below zero, so it would form until it had pushed the Fermi level back.", "Only the nearest neighbours are listed, so longer bonds may be left out. HSE06 often makes so wide a gap too narrow, by a few tenths of an eV or, in the widest, by over 2 eV, so levels may lie further from one edge or both than is given, and one just inside the true gap may be missed. The edges' error also passes into the formation energies of charged states, and of those with a shallow or localised carrier.", "The remaining notes are on the crystal's structure and ground state.", "An estimate puts this formula's other structure higher. It rests on a stored DFT result in our DFT code's r²SCAN+rVV10, shifted by a fit to the scale of our DFT code's r²SCAN. Only the shift depends on a structure that a learned potential relaxed."]}, "run_times": {"this_property": ["Our DFT code, r²SCAN single point (10 atoms, 98 k-points): 3 s on 4 vCPUs (AMD EPYC 9R45).", "Our DFT code, HSE06 single point with band energies (10 atoms, 72 k-points, bands at 1 k-point): 7 s on 16 vCPUs (AMD EPYC).", "Our DFT code, r²SCAN single point with band energies (10 atoms, 243 k-points, bands at 4 k-points): 6 s on 4 vCPUs (AMD EPYC 7R13).", "Our DFT code, r²SCAN DFPT Γ-point phonons, permittivity and Born charges with their ground state (10 atoms, 98 k-points, further k-points of its own for the field's response): 20 s on 4 vCPUs (AMD EPYC 9R45).", "pydefect, finite-size charge corrections, 15 runs: 2 to 5 s each on 4 vCPUs, summing to 38 s.", "Its runs, timed or not, include those on the perfect crystal, and any on an element, but not those behind its hull of competing phases."]}}